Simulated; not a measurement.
{"formula": "Co2Rh2IrPt2", "space_group": "C2/m", "property": "relaxed structure and formation energy", "method": {"name": "r²SCAN", "program": "dft", "known_error": "On magnetic metals in our tests, it missed measured formation enthalpies by 0.08 eV per atom and volumes by 2% on average. Its competing phases and elements may have used any of our builds. Put on one zero, their energies agreed within 0.13 meV per atom in nine of ten, but about one magnetic run in fifty ended in another state."}, "notes": ["A learned potential took the relaxation's first steps, and DFT finished it. No distortion of lower symmetry was looked for, except any that an order of spins or orbitals brings, so the crystal may be unstable against one.", "The values with spin–orbit coupling rest on a further run, with no atom moved and the spins started along c. All the others leave it out.", "The hull is built from a list of measured and predicted phases of these elements, in the same method. Most of those were relaxed by a learned potential and then loosely by DFT, which in a few left the potential's cell as it was.", "In our tests the cohesive energies of 22 transition metals missed by 0.4 eV per atom on average, and a compound carries its elements' errors in proportion.", "The states at the Fermi level are averaged over about 0.1 eV.", "Our list of phases has no other structure of this formula, so none was compared.", "r²SCAN puts the magnetic metals Cr, Fe and Co too low in energy beside many of their compounds, so one that has been made can seem unstable, most of all where that element is among its competing phases. In our tests, the formation energies of CoSb, Co₂P, Zr₂Co, HfCo₂, FeGe, FeSi and Cr₃Si lay about 0.1 to 0.2 eV per atom above measured ones, but those of Pt's alloys with Cr or Fe (CrPt₃, FePt, FePt₃ and Fe₃Pt) lay about as far below.", "r²SCAN can give a metal moments that are too large, or that the real one lacks, and can choose the wrong order."], "values": {"formation_energy_eV_per_atom": -0.01, "energy_above_hull_meV_per_atom": 79, "cohesive_energy_eV_per_atom": 5.56, "band_gap_eV": 0.0, "states_at_fermi_level_per_eV_per_atom": 1.08, "unenhanced_sommerfeld_coefficient_mJ_per_K2_per_mol_of_atoms": 2.55, "density_g_per_cm3": 15.74, "volume_Å3_per_atom": 13.66, "magnetic_order": "ferromagnetic", "kind_of_order_is_decided_in_this_method": true, "net_moment_μB_per_formula_unit": 6.25, "formation_energy_with_spin_orbit_eV_per_atom": -0.014, "band_gap_with_spin_orbit_eV": 0.0, "states_at_fermi_level_with_spin_orbit_per_eV_per_atom": 1.03, "dimensions_of_bonding": 3, "is_polar": false, "nearest_neighbours_Å": {"Co–Co": 2.54, "Co–Rh": 2.55, "Co–Ir": 2.6, "Ir–Pt": 2.66}, "neighbours": {"Co": "2 Co at 2.54 Å, 4 Rh (1 at 2.55, 2 at 2.68 and 1 at 2.70 Å), 3 Ir (1 at 2.60 and 2 at 2.69 Å) and 3 Pt (2 at 2.71 and 1 at 2.81 Å) [cuboctahedron]", "Rh": "4 Co (1 at 2.55, 2 at 2.68 and 1 at 2.70 Å), 2 Ir at 2.63 Å, 5 Pt (1 at 2.66, 2 at 2.71 and 2 at 2.77 Å) and 1 Rh at 2.82 Å [cuboctahedron]", "Ir": "6 Co (2 at 2.60 and 4 at 2.69 Å), 4 Rh at 2.63 Å and 2 Pt at 2.66 Å [cuboctahedron]", "Pt": "1 Ir at 2.66 Å, 5 Rh (1 at 2.66, 2 at 2.71 and 2 at 2.77 Å), 3 Pt (2 at 2.68 and 1 at 2.76 Å) and 3 Co (2 at 2.71 and 1 at 2.81 Å) [cuboctahedron]"}, "shortest_distances_of_other_pairs_Å": {"Ir–Ir": 3.8}, "lowest_mixture_of_other_formulas": [{"formula": "Rh2Ir", "space_group": "Immm", "share_of_atoms": 0.429, "formation_energy_eV_per_atom": -0.025, "structure_is_from": "Alexandria"}, {"formula": "CoPt2", "space_group": "I4/mmm", "share_of_atoms": 0.343, "formation_energy_eV_per_atom": -0.152, "structure_is_from": "Alexandria"}, {"formula": "Co3Pt", "space_group": "P6_3/mmc", "share_of_atoms": 0.229, "formation_energy_eV_per_atom": -0.117, "structure_is_from": "the Materials Project"}], "energy_above_that_mixture_meV_per_atom": 79}, "structure": {"cell": {"a": 8.463, "b": 3.804, "c": 5.99, "beta": 97.45}, "sites": [["Co", "4i", 0.2825, 0, 0.8732], ["Rh", "4i", 0.4295, 0, 0.2737], ["Ir", "2a", 0, 0, 0], ["Pt", "4i", 0.1458, 0, 0.4202]], "relaxed_in": "r²SCAN", "before_relaxation": {"source": "a calculated one from the Alexandria database", "space_group": "C2/m", "cell": {"a": 8.497, "b": 3.812, "c": 6.063, "beta": 98.04}, "sites": [["Co", "4i", 0.2826, 0, 0.8695], ["Rh", "4i", 0.4285, 0, 0.2719], ["Ir", "2a", 0, 0, 0], ["Pt", "4i", 0.1448, 0, 0.4209]]}}, "notes_on_the_results": {"notes": ["The formation energy is relative to ferromagnetic fcc Co (lower in r²SCAN than its usual form), fcc Rh, fcc Ir and fcc Pt."]}, "run_times": {"relaxation_and_ground_state": ["The learned potential PET-OMat, first guess at the structure, which DFT may not use (7 atoms): 9 s on 4 vCPUs (Intel Xeon).", "r²SCAN single point, 7 runs (7 atoms): from 10 s (96 k-points, spin-polarised) to 27 s (360 k-points, spin-polarised, light settings) on 4 vCPUs (AMD EPYC), summing to 2.1 min.", "r²SCAN single point, 15 runs (spin-polarised): from 12 s (14 atoms, 200 k-points, light settings) to 1.8 min (28 atoms, 240 k-points) on 16 vCPUs, summing to 10 min.", "r²SCAN relaxation, 5 runs (spin-polarised): from 18 s (14 atoms, 200 k-points, 5 steps) to 3.7 min (28 atoms, 100 k-points, 5 steps) on 16 vCPUs, summing to 5.9 min.", "r²SCAN single point with band energies (7 atoms, 960 k-points, bands at 598 k-points, spin-polarised): 62 s on 16 vCPUs (Intel Xeon).", "r²SCAN single point with density of states (7 atoms, 240 k-points, 1,920-point k-mesh for the density of states, spin-polarised): 11 s on 16 vCPUs (AMD EPYC).", "r²SCAN+SOC single point with density of states (7 atoms, 240 k-points, 1,920-point k-mesh for the density of states): 47 s on 16 vCPUs (AMD EPYC).", "Together these used 4.9 vCPU-hours."]}}